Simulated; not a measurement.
{"formula": "Li8CoO6", "space_group": "P6_3cm", "property": "lattice thermal conductivity", "of": {"temperature_K": 600}, "method": {"name": "the phonons' Boltzmann equation with three-phonon, four-phonon and isotope scattering but none by spins, and wave-like tunnelling between branches, on forces from r²SCAN+U", "program": "The DFT code, phono3py 4.13 and FourPhonon 1.3, with our own scripts for the force constants", "known_error": "In our tests near 300 K, some in PBEsol, crystals that were too anharmonic for this method or had imaginary modes came out at 0.3 to 4 times the measured value."}, "notes": ["The crystal is taken as perfectly ordered, and any mixing of its elements on one kind of site, as in a solid solution, would usually lower the conductivity, and greatly if their masses differ widely.", "The forces are those of the ferromagnetic state that was calculated, at 0 K. Heat that the spins carry is left out, and so is their scattering of phonons. That scattering would lower the lattice's part, above all where the spins are disordered. In our test at 300 K, MnF₂, MnO and MnTe, and NiO and Fe₂O₃ with a U, came out at 0.7 to 1.4 times their measured conductivities, but Cr₂O₃ at 3.4 times.", "An element's sites are numbered in the order in which the structure lists them.", "Wavevectors q are in the reciprocal axes of the conventional cell.", "The remaining notes are on the crystal's structure and ground state.", "In our tests on oxides, the gap in r²SCAN with a U missed measured ones by 0.5 eV on average, and was about as often too wide as too narrow.", "r²SCAN+U can choose the wrong magnetic order, or give one to a crystal that really has none."], "caution": "Some of these results are doubtful; see the notes after them.", "values": {"conductivity_W_per_m_K": null}, "structure": {"cell": {"a": 5.475, "c": 10.711}, "sites": [["Li", "4b", "1/3", "2/3", 0], ["Li", "6c", 0.3135, 0, 0.139], ["Li", "6c", 0.3912, 0, 0.7788], ["Co", "2a", 0, 0, 0.4106], ["O", "2a", 0, 0, 0.2395], ["O", "4b", "1/3", "2/3", 0.1902], ["O", "6c", 0.3123, 0, 0.9575]], "relaxed_in": "r²SCAN+U (U = 2.3 eV on Co)", "starting_structure": "a calculated one from the Materials Project"}, "ground_state": {"method": "r²SCAN+U", "program": "dft", "energy_above_hull_meV_per_atom": 26, "magnetic_order": "ferromagnetic", "kind_of_order_is_decided_in_this_method": false}, "notes_on_the_results": {"notes": ["The conductivity isn't settled, since in displacements as large as thermal motion's at 600 K the cubic forces are 33.5% of the harmonic ones, and we trust force constants of the lattice at rest only up to 30%. Its phonons' widths are on average 6.2% of their frequencies. The fitted force constants give no imaginary phonon.", "The solution itself came to 3.51 W/(m K), as a mean over directions. That and the figures below may be far off, and count as no values. In our tests, crystals that were too anharmonic mostly came out at 0.4 to 0.9 times their measured conductivities, but CuI at 4 times. The force constants were fitted to the forces in 48 randomly displaced supercells, with Born charges found by perturbation theory with PBEsol+U, on the crystal as relaxed in that, with a U of 3.32 eV on Co.", "By direction, the solution came to 3.61 W/(m K) in the plane of a and b, and 3.30 along c.", "The heat capacity is 4.08 MJ/(m³ K). In displacements as large as classical thermal motion's, the cubic forces are 34% of the harmonic ones. The strongest bonds set that figure, which says little of a loosely held atom. Over all the modes, most of which carry little heat, the phonons' widths are on average 6.2% of their frequencies, and would be 4.1% without four-phonon scattering. Four-phonon collisions make 11% of the scattering of those that carry the heat.", "Half of the heat is carried by phonons below 87 cm⁻¹, and nine tenths below 171, in a spectrum that reaches 751. Half is carried by free paths of over 12 nm, in modes that hold 0.53% of the heat capacity. Half is carried by phonons that are faster than 4.3 km/s, and half by those that live longer than 2.5 ps. These medians follow whichever modes still carry the heat, so more scattering can raise them.", "By frequency, in steps of 50 cm⁻¹ from zero, the shares of the heat are 24, 36, 28, 4, 1, 1 and 2%, with 4% above 350. By branch, counted from the lowest at each wavevector, the first 6 carry 24, 32, 15, 6, 11 and 1%, and the other 84 together 10%.", "These are the 8 modes with the largest shares of the heat on this mesh of 147 wavevectors, each with its number of equivalent wavevectors, its frequency, speed and lifetime, and their joint share: branch 2 at q = (1/7, 0, 0), ×6, 47 cm⁻¹, 4.7 km/s, 11 ps, 10.3%; branch 5 at q = (1/7, 0, 1/3), ×12, 107 cm⁻¹, 6.7 km/s, 2.1 ps, 7.3%; branch 3 at q = (1/7, 0, 0), ×6, 75 cm⁻¹, 7.1 km/s, 3.2 ps, 6.9%; branch 2 at q = (1/7, 0, 1/3), ×12, 65 cm⁻¹, 4.3 km/s, 4.2 ps, 6.3%; branch 1 at q = (1/7, 0, 0), ×6, 44 cm⁻¹, 4.4 km/s, 6.5 ps, 5.2%; branch 1 at q = (0, 0, 1/3), ×2, 48 cm⁻¹, 4.5 km/s, 11 ps, 4.0%; branch 2 at q = (0, 0, 1/3), ×2, 48 cm⁻¹, 4.5 km/s, 11 ps, 4.0%; branch 1 at q = (1/7, 0, 1/3), ×12, 63 cm⁻¹, 4.2 km/s, 2.7 ps, 3.8%. The modes nearest Γ also stand for the longer waves that the mesh misses, so their shares, and those of the lowest frequencies, depend on the mesh.", "It would be 10% higher without four-phonon scattering, 1% higher with one isotope of each element, and the same by relaxation times, which treat every collision as resisting the flow. Tunnelling between modes gives 30% of it, or 1.0 W/(m K), which is left out of the shares of the heat above. Our own correction for the longest sound waves, which phono3py's mesh samples poorly, gives 15% of the conductivity. In grains of 100 nm, whose walls scatter every phonon, it is 3.08 W/(m K), or 88% as much. That includes 1.0 W/(m K) of tunnelling, which was calculated again with the walls' scattering added to the modes' widths. Of the heat in those grains, tunnelling aside, half is carried below 95 cm⁻¹ and nine tenths below 206, and the lowest three branches carry 67%. With tunnelling, the conductivity within such a grain is 3.19 W/(m K) along a, 3.19 along b and 2.85 along c. Tunnelling isn't calculated again for the mean values without four-phonon scattering and with one isotope of each element, but is held at 1.0 W/(m K).", "By the fitted force constants, the lowest optical mode at Γ is 120 cm⁻¹, moving the atoms mostly perpendicular to c, with 48% of its kinetic energy on Co and 42% on O (41% on O3); and the lowest mode of the waves that double the cell, at A, is 71 cm⁻¹, moving the atoms mostly perpendicular to c, with 45% of its kinetic energy on O (25% on O3 and 13% on O2), 31% on Co and 24% on Li. A mode can be low because its atoms are heavy, so these shares needn't show which atom is held most loosely.", "At 600 K its phonons are strongly damped. Heat then also shifts their frequencies, which is left out, and can change the value by a third or more.", "A separate calculation of its harmonic spectrum, by frozen waves, found no imaginary mode at its own wavevectors."]}, "run_times": {"this_property": ["Drawing of randomly displaced supercells: 3 s on 4 vCPUs (AMD EPYC).", "r²SCAN+U single point, 52 runs (spin-polarised): from 19 s (90 atoms, 2×2×2 k-mesh) to 86 s (150 atoms, 12 k-points) on 16 vCPUs (AMD EPYC), summing to 41 min.", "PBEsol+U single point, 3 runs (30 atoms, spin-polarised): from 11 s (75 k-points) to 73 s (192 k-points) on 4 vCPUs, summing to 2.1 min.", "PBEsol+U relaxation, 2 runs (30 atoms, spin-polarised): 21 s (75 k-points, 6 steps) and 27 s (81 k-points, 2 steps) on 4 vCPUs.", "PBEsol+U single point with band energies (30 atoms, 196 k-points, bands at 61 k-points, spin-polarised): 4 s on one H100 GPU.", "PBEsol+U single point with band energies (30 atoms, 196 k-points, bands at 8 k-points, spin-polarised): 32 s on 4 vCPUs (Intel Xeon 6975P-C).", "PBEsol+U DFPT permittivity and Born charges with their ground state (30 atoms, 108 k-points, further k-points of its own for the field's response, spin-polarised): 40 s on 16 vCPUs (AMD EPYC).", "phono3py and FourPhonon, phonon Boltzmann transport with three-phonon scattering and randomly sampled four-phonon processes, after a fit of force constants to given forces (30 atoms, 147 three-phonon q-points): 8.9 min on 16 vCPUs (AMD EPYC).", "Together these used 14 vCPU-hours and 4 s of an H100."]}}